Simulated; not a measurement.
{"formula": "Ta5Se2", "space_group": "I4/mmm", "property": "phonon-limited electrical resistivity", "method": {"name": "Harmonic phonons and their coupling to the electrons by linear response in r²SCAN, without spin–orbit coupling, and then the Boltzmann equation, whose result our own script scales to the converged plasma energy", "program": "dft", "known_error": "In our tests it gave 0.35 to 1.6 times the measured resistivities of 37 compounds, and typically 0.85 times."}, "notes": ["The mesh of phonons stands for a supercell 17 Å wide. The electrons' smearing of 0.4 eV, with which the phonons were calculated, can hide a weak charge-density wave. For the sums over the Fermi surface, the phonons and their coupling were interpolated onto a much denser mesh.", "The resistivity that is given without an axis is the inverse of the conductivity's mean over directions, the mean free path is a mean too, and the plasma energy a root mean square.", "Spin–orbit coupling is left out, which may matter with Ta.", "In our tests on 20 superconductors, λ in r²SCAN was typically 1.5 times the value inferred from experiment."], "caution": "Some of these results are doubtful; see the notes after them.", "values": {"resistivity_300K_microohm_cm": 60, "resistivity_by_axis_300K_microohm_cm": {"a": 42, "c": 340}, "resistivity_rise_300K_percent_per_K": 0.35, "resistivity_77K_microohm_cm": 11, "resistivity_of_8nm_wire_along_best_of_three_axes_300K_microohm_cm": 52, "current_weighted_mean_free_path_300K_nm": 3.1, "drude_lifetime_300K_fs": 6.4, "electronic_thermal_conductivity_by_wiedemann_franz_300K_W_per_m_K": 12, "plasma_energy_eV": 3.6, "plasma_energy_by_axis_eV": {"a": 4.2, "c": 1.7}, "root_mean_square_fermi_speed_1e6_m_per_s": 0.37, "states_of_both_spins_at_fermi_level_per_eV_per_atom": 0.69, "electron_phonon_coupling_lambda": 0.87, "transport_electron_phonon_coupling": 0.73, "phonon_energy_below_which_half_of_the_transport_coupling_lies_meV": 13, "phonon_energy_below_which_half_of_the_resistivity_at_77K_lies_meV": 12}, "structure": {"cell": {"a": 3.353, "c": 23.38}, "sites": [["Ta", "2a", 0, 0, 0], ["Ta", "4e", 0, 0, 0.1377], ["Ta", "4e", 0, 0, 0.4317], ["Se", "4e", 0, 0, 0.3098]], "relaxed_in": "r²SCAN+rVV10", "starting_structure": "a calculated one, made by putting other elements into a structure from the Materials Project or the Crystallography Open Database and relaxing it with the learned potential PET-OMat"}, "ground_state": {"method": "r²SCAN+rVV10", "program": "dft", "energy_above_hull_meV_per_atom": 0, "magnetic_order": "none"}, "notes_on_the_results": {"notes": ["The values aren't for the structure given, but for the one to which it relaxes again in r²SCAN without dispersion forces, where its volume is 3.1% larger and its cell's proportions change by 2%.", "The density of states is averaged over much less than 0.1 eV, and a mean over that range differs from it.", "In μΩ cm, the resistivity is 1207 times the transport coupling, λ_tr, over the square of the plasma energy in eV, times 0.97 for how fully 300 K excites the phonons, and times 0.90 for the rest: the current favours the states that scatter least, and the bands change within kT of the Fermi level. The rise with temperature and the value at 77 K are by Ziman's formula, which at 77 K lay 10 to 80% above the full Boltzmann equation in our tests.", "The wire is a square one along a, the best of three directions at right angles, whose walls scatter every electron diffusely. Wires in other directions may differ: in our two tests on cubic metals, they gave up to 7% more in NiAl, and about twice as much in ReO₃.", "The mean free path isn't scaled to the converged plasma energy, and its convergence with the mesh for the Fermi surface wasn't checked. With an eighth of the points on the mesh for the Fermi surface, the resistivity comes out within 1%, and the wire's differs by under 1%. The full mesh's density of states is within 3% of the converged one. The phonons' own mesh wasn't refined. The phonons were calculated directly at none of the wavevectors that would double the primitive cell, so an instability there could be missed."]}, "run_times": {"this_property": ["r²SCAN single point (7 atoms, 81 k-points): 5 s on 4 vCPUs (Intel Xeon 6975P-C).", "r²SCAN relaxation (7 atoms, 288 k-points, 7 steps): 27 s on 4 vCPUs (Intel Xeon 6975P-C).", "r²SCAN relaxation (7 atoms, 675 k-points, 5 steps): 11 s on 16 vCPUs (AMD EPYC).", "r²SCAN DFPT electron–phonon coupling with its ground state, Boltzmann resistivity and Eliashberg equations (7 atoms, 200 k-points, 25-point q-mesh, 5,400-point fine k- and q-mesh): 15 min on 60 vCPUs (AMD EPYC).", "Together these used 15 vCPU-hours."]}}